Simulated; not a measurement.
{"formula": "La2ZrTiIr2", "space_group": "Ibam", "property": "relaxed structure and formation energy", "method": {"name": "r²SCAN", "program": "dft", "known_error": "On alloys and other crystals with few anions or none in our tests, it missed measured formation enthalpies by 0.05 eV per atom and volumes by 1.5% on average. Its competing phases and elements may have used any of our builds. Put on one zero, their energies agreed within 0.13 meV per atom in nine of ten, but about one magnetic run in fifty ended in another state."}, "notes": ["A learned potential took the relaxation's first steps, and DFT finished it. No distortion of lower symmetry was looked for, except any that an order of spins or orbitals brings, so the crystal may be unstable against one.", "The values with spin–orbit coupling rest on a further run, with no atom moved. All the others leave it out.", "The hull is built from a list of measured and predicted phases of these elements, in the same method. Most of those were relaxed by a learned potential and then loosely by DFT, which in a few left the potential's cell as it was.", "In our tests the cohesive energies of 22 transition metals missed by 0.4 eV per atom on average, and a compound carries its elements' errors in proportion.", "The states at the Fermi level are averaged over about 0.1 eV.", "Our list of phases has no other structure of this formula, so none was compared."], "structure": {"cell": {"a": 6.488, "b": 13.435, "c": 6.518}, "sites": [["La", "8j", 0.2221, 0.3137, 0], ["Zr", "4a", 0, 0, 0.25], ["Ti", "4b", 0.5, 0, 0.25], ["Ir", "8j", 0.2334, 0.5958, 0]], "relaxed_in": "r²SCAN", "before_relaxation": {"source": "a calculated one from the Alexandria database", "space_group": "Ibam", "cell": {"a": 6.517, "b": 13.505, "c": 6.508}, "sites": [["La", "8j", 0.222, 0.3148, 0], ["Zr", "4a", 0, 0, 0.25], ["Ti", "4b", 0.5, 0, 0.25], ["Ir", "8j", 0.2322, 0.5965, 0]]}}, "values": {"formation_energy_eV_per_atom": -0.739, "energy_above_hull_meV_per_atom": 22, "cohesive_energy_eV_per_atom": 6.15, "band_gap_eV": 0.0, "states_at_fermi_level_per_eV_per_atom": 1.04, "unenhanced_sommerfeld_coefficient_mJ_per_K2_per_mol_of_atoms": 2.45, "density_g_per_cm3": 9.37, "volume_Å3_per_atom": 23.67, "magnetic_order": "none", "formation_energy_with_spin_orbit_eV_per_atom": -0.737, "band_gap_with_spin_orbit_eV": 0.0, "states_at_fermi_level_with_spin_orbit_per_eV_per_atom": 1.06, "dimensions_of_bonding": 3, "is_polar": false, "nearest_neighbours_Å": {"Ti–Ir": 2.57, "Zr–Ir": 2.7, "La–Ir": 2.94}, "neighbours": {"La": "6 Ir at 2.94 to 3.79 Å, 2 Ti at 3.32 Å, 2 Zr at 3.49 Å and 4 La (2 at 3.67 and 2 at 3.70 Å)", "Zr": "4 Ir at 2.70 Å, 2 Ti at 3.24 Å, 2 Zr at 3.26 Å and 4 La at 3.49 Å [distorted cuboctahedron]", "Ti": "4 Ir at 2.57 Å, 2 Zr at 3.24 Å, 2 Ti at 3.26 Å and 4 La at 3.32 Å [distorted cuboctahedron]", "Ir": "2 Ti at 2.57 Å, 2 Zr at 2.70 Å and 6 La at 2.94 to 3.79 Å"}, "shortest_distances_of_other_pairs_Å": {"Ir–Ir": 3.97}, "lowest_mixture_of_other_formulas": [{"formula": "La2Ir", "space_group": "Pnma", "share_of_atoms": 0.5, "formation_energy_eV_per_atom": -0.685, "structure_is_from": "Alexandria"}, {"formula": "ZrTiIr", "space_group": "Imma", "share_of_atoms": 0.5, "formation_energy_eV_per_atom": -0.837, "structure_is_from": "Alexandria"}], "energy_above_that_mixture_meV_per_atom": 22}, "notes_on_the_results": {"notes": ["The formation energy is relative to double hcp La, ω-Zr (lower in r²SCAN than its usual form), ω-Ti (lower in r²SCAN than its usual form) and fcc Ir.", "No lower state came from starting with parallel or opposed spins."]}, "run_times": {"relaxation_and_ground_state": ["The learned potential PET-MAD, first guess at the structure, which DFT may not use (12 atoms): 9 s on 4 vCPUs (Intel Xeon).", "r²SCAN single point, 13 runs (12 atoms): from 27 s (128 k-points, light settings) to 2.2 min (32 k-points, spin-polarised) on 4 vCPUs (Intel Xeon), summing to 14 min.", "r²SCAN single point, 7 runs: from 14 s (12 atoms, 128 k-points, spin-polarised, light settings) to 1.7 min (24 atoms, 64 k-points, spin-polarised, light settings) on 16 vCPUs, summing to 5.6 min.", "r²SCAN relaxation (12 atoms, 128 k-points, 7 steps): 19 s on 16 vCPUs (Intel Xeon).", "r²SCAN single point with band energies (12 atoms, 144 k-points, bands at 141 k-points): 31 s on 16 vCPUs (Intel Xeon).", "r²SCAN single point with density of states (12 atoms, 75 k-points, 600-point k-mesh for the density of states): 8 s on 16 vCPUs (AMD EPYC).", "r²SCAN+SOC single point with density of states (12 atoms, 75 k-points, 600-point k-mesh for the density of states): 51 s on 16 vCPUs (Intel Xeon).", "Together these used 3.0 vCPU-hours."]}}